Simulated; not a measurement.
{"formula": "GaAl3As4", "space_group": "P-43m", "property": "point defect", "of": {"defect": "As on Al's site"}, "method": {"name": "r²SCAN supercell at one k-point, searched from several starting structures in PBEsol, corrected for its size, and set against HSE06's band edges", "program": "VASP 6.6.1, with our DFT code for the band edges and the permittivity, and pydefect 0.10.1 for the correction", "known_error": "This sort of defect wasn't checked systematically, but donors' levels deeper than 0.1 eV were 0.4 eV from measured ones on average, and anion vacancies' 0.6 eV; formation energies were 0.5 eV off for Schottky and Frenkel pairs, nearly all in halides, and a like calculation of neutral oxygen vacancies was 0.8 eV off."}, "notes": ["Only the nearest neighbours are listed, so longer bonds may be left out.", "The remaining notes are on the crystal's structure and ground state.", "The gap in r²SCAN is typically 20 to 30% too narrow, by our tests."], "caution": "Some of these results are doubtful; see the notes after them.", "values": {"host_band_gap_eV": 1.9, "stable_charges": [2, 1, 0], "transition_levels": [{"charges": "+2/+1", "above_valence_band_eV": 0.62, "below_conduction_band_eV": 1.28}, {"charges": "+1/0", "above_valence_band_eV": 1.07, "below_conduction_band_eV": 0.82}], "formation_energy_with_fermi_level_at_valence_band_top_eV": {"+2": -0.09, "+1": 0.53, "0": 1.6, "-1": 3.73, "-2": 5.86}, "formation_energy_with_fermi_level_in_mid_gap_eV": 1.48, "growth_for_these_energies": {"favours_the_defect": "most", "chemical_potentials_from_elements_at_0_K_eV": {"As": 0.0, "Al": -1.25}, "in_equilibrium_with": ["elemental As", "solid GaAs from the Materials Project"]}, "opposite_growth": {"chemical_potentials_from_elements_at_0_K_eV": {"As": -0.91, "Al": -0.34}, "in_equilibrium_with": ["elemental Ga", "solid AlAs from the Materials Project"], "adds_to_formation_energy_eV": 1.81}, "unpaired_electrons": {"+2": 0, "+1": 1, "0": 0}, "capture_of_a_carrier": {"charge_before": 0, "captures": "hole", "zero_phonon_line_eV": 1.07, "relaxation_energy_eV": 0.12, "mean_phonon_energy_meV": null, "huang_rhys_factor": null, "classical_barrier_to_nonradiative_capture_eV": null, "emission_peak_if_radiative_eV": 0.96, "emission_width_at_300_K_eV": 0.18}}, "structure": {"cell": {"a": 5.677}, "sites": [["Ga", "1a", 0, 0, 0], ["Al", "3c", 0, 0.5, 0.5], ["As", "4e", 0.2504, 0.2504, 0.2504]], "relaxed_in": "r²SCAN", "starting_structure": "an ordered model of a disordered alloy, made by putting other elements into a structure from the Materials Project or the Crystallography Open Database and relaxing it with the learned potential PET-OMat"}, "ground_state": {"method": "r²SCAN", "program": "our DFT code", "energy_above_hull_meV_per_atom": 3, "magnetic_order": "none"}, "notes_on_the_results": {"notes": ["Charges from +2 to −2 were calculated, in a supercell of 48 atoms whose images lie 9.8 Å apart. There, at one mean-value k-point, away from Γ, VASP relaxed 15 defect structures with PBEsol, and then, with r²SCAN, the best at each charge that the defect held. A relaxation stops, often at its first step in the second functional, once it is predicted to gain under 4 meV more in the first or 8 meV in the second, and that gain is counted. One that runs out of steps may have up to 50 meV left. The size correction (after Kumagai and Oba) uses a static permittivity of 11.0.", "Aligned by the mean electrostatic potential, HSE06's valence-band top lies 0.21 eV below r²SCAN's, and its conduction-band bottom 0.18 eV above r²SCAN's, whose gap is 1.51 eV with the supercell's settings. Unless it is said below, a deep level stays put while those edges move, so its depth changes by that edge's shift.", "No negative state was found to be stable in the gap (though the crossing (0/−1) lies only 0.22 eV inside the conduction band).", "At a charge of +2, it has 4 As at 2.48 Å, where Al had 4 As at 2.46 Å. At a charge of +1, with one unpaired electron and 80% of the atoms' spin on five As, it has 4 As at 2.54 Å, where Al had 4 As at 2.46 Å. At a charge of 0, it has 4 As at 2.59 Å, where Al had 4 As at 2.46 Å.", "At a charge of −2 it or the atoms near it can rearrange, but the best such structure that was found misses being stable by 0.46 eV where it comes nearest: it has 3 As at 2.54 to 2.62 Å, where Al had 4 As at 2.46 Å, and lies 0.9 Å off the site.", "These energies put the crystal 3 meV per atom above its competing phases of other formulas, which is within the functional's error, so it is taken as level with them, which narrows the chemical potentials' range or fixes them.", "At a charge of 0 the defect can capture a hole from the valence-band top, which frees 1.07 eV. The atoms then move, by 1.4 amu^½ Å in mass-weighted distance, and give 0.12 eV to phonons, so the emission peaks at 0.96 eV. Of that relaxation, 0.04 eV is the correction for the cell's size, mostly for the ions' polarisation beyond it. The motion and its forces are only those within the cell. They relax too little within the cell for the phonons' energy to be told from noise, but by a classical estimate the band is 0.18 eV wide at half its height at 300 K. As it came, that energy is 33 meV, for a Huang–Rhys factor of 3.5, which is only for information. The two states' parabolas cross 2.0 eV up, which is the classical barrier to capture without light. Any error in HSE06's gap passes into these energies. With so little relaxation the barrier can't be told from noise either. In our tests in GaN, this method's emission peaks were 0.15 to 0.9 eV too low.", "With the Fermi level less than 0.04 eV above the valence-band top its energy is below zero, so it would form until it had pushed the Fermi level back."]}, "run_times": {"this_property": ["Our DFT code, r²SCAN single point (8 atoms, 54 k-points): 6 s on 4 vCPUs (AMD EPYC).", "Our DFT code, HSE06 single point with band energies (8 atoms, 54 k-points, bands at 1 k-point): 14 s on 16 vCPUs (AMD EPYC).", "Our DFT code, r²SCAN single point with band energies (8 atoms, 5×5×5 k-mesh, bands at 4 k-points): 4 s on 4 vCPUs (AMD EPYC).", "Our DFT code, r²SCAN DFPT Γ-point phonons, permittivity and Born charges with their ground state (8 atoms, 5×5×5 k-mesh, 5×5×5 k-mesh for the density and further k-points of its own for the field's response): 24 s on 16 vCPUs (AMD EPYC).", "pydefect, finite-size charge corrections, 16 runs: 1 to 3 s each on 4 vCPUs (AMD EPYC), summing to 34 s.", "Its runs, timed or not, include those on the perfect crystal, and any on an element, but not those behind its hull of competing phases."]}}